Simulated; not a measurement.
{"material": "amorphous SiO₂/largely crystalline HfO₂ with an oxide layer of 50% Ag and 50% Ge", "family": "dipole layers between amorphous silica and largely crystalline hafnia", "design": {"dopant": "Ag", "codopant": "Ge", "share": 50}, "added_cations_1e14_per_cm2": {"Ag": 3.63, "Ge": 3.63}, "method": "Learned potentials made this structure. NEP89 quenched the two films, and PET-MAD relaxed them, and then, with every mass set to 25 u, melted the middle of the stack at 5000 K, held it at 3200 K for 4.5 ps, cooled it to 1400 K in 9 ps and then to 100 K, and relaxed it. r²SCAN at 500 eV (PAW, Γ point, dipole correction) then relaxed it for up to 12 steps, towards 0.12 eV/Å. Atoms tagged 0 stayed where the potentials put them, and those tagged 2 moved as one body. The undoped stacks' and crystalline oxides' values were calculated beforehand in the DFT code, with the same PAW files. A threshold shift is the vacuum step of a blank, which is the same stack with a layer of HfO₂, less this stack's.", "check_against_measurements": "This method missed its check: for six elements, differences between mean shifts were 0.32 V off, where 0.25 was allowed and predicting no change gives 0.44. That supports a large change's direction, and not its size. The other quantities are unchecked. No measured shift was compared for Ag. No measured shift was compared for Ge.", "limits": "There is no silicon channel, gate metal or fixed charge, and the layer was put at the interface by hand. The potentials have no explicit long-range electrostatics. PET-MAD's energies favour large dipoles more than r²SCAN's do, so it probably exaggerates differences between layers. The slab's free faces can set its gap. The melt's height is fixed by an assumed volume for each oxide, which the added thickness mostly repeats.", "note": "This is one small glass. Its step scatters from glass to glass by 0.6 to 1.2 V, depending on the layer, so only the mean of many is a prediction. A state's shares are as the DFT code divides it among the atoms, and another division would give other shares.", "zero_of_the_shifts": "The blank only adds HfO₂ to HfO₂, which should shift nothing, yet its vacuum step lies 0.26 ± 0.05 V from that of the stack with no layer, for an unknown cause. So the zero of these shifts is unsure by about that much, and those from the blank were mostly more negative than the measured ones.", "threshold_shift_of_all_cells_V": {"mean": -0.768, "standard_error": 0.079, "cells": 123, "mean_from_the_stack_with_no_layer": -0.512}, "r2SCAN": {"vacuum_step_hafnia_less_silica_eV": -2.305, "slab_gap_eV": 1.67, "highest_filled_state_shares": {"O": 0.51, "Si": 0.03, "Hf": 0.0, "Ge": 0.0, "Ag": 0.46}, "lowest_empty_state_shares": {"O": 0.47, "Si": 0.0, "Hf": 0.37, "Ge": 0.1, "Ag": 0.05}, "threshold_shift_V": 0.451, "largest_force_left_eV_per_angstrom": 0.064, "dopants": {"Ag": {"effective_coordination_number": 2.4, "oxygen_bond_angstrom": 2.187, "share_of_its_oxygens_on_Si": 0.5, "share_of_its_oxygens_on_Hf": 0.38}, "Ge": {"effective_coordination_number": 4.11, "oxygen_bond_angstrom": 1.771, "share_of_its_oxygens_on_Si": 0.25, "share_of_its_oxygens_on_Hf": 0.62}}, "Si_O_Si_bridges": 44, "oxygens_on_one_Si": 8, "O_O_bonds": 0}, "structure_from_the_learned_potentials": {"cell_angstrom": [10.5, 10.5, 29.0], "elements": "O O O O O O O O O O Si O O Si O Si O Si Si Si O O Si O Si Si O O O O O O O O O Si Si Si Si O O O O Si Si Si Si O O O O O O Si O Si Si Si O Si Si O O O Si O O O O O O O Hf O O Hf O O O Hf Hf O Hf O Hf Hf Hf Hf O Hf O O Hf O O O Hf Hf Hf O O O O O O O O O O O O Hf Hf O Hf Hf O O O Hf O O Hf O O O O O Hf O O O O O O Hf O O Hf O O O O Hf Ge O O O Ge Ge O Ag O Ag O O O Ge Ag Ag O O", "tags": "000000101001100110010111001110000001011111110011010100101011101010111111111211222211112211212122112222211112221211221211111121212122122122112222111111111111111111", "positions_angstrom": [[5.554, 1.892, 6.292], [6.562, 4.452, 5.784], [10.26, 9.547, 7.73], [0.335, 1.472, 8.848], [4.855, 10.169, 7.657], [3.696, 0.195, 5.316], [9.212, 4.897, 11.468], [0.95, 10.071, 5.403], [1.292, 8.813, 12.738], [6.982, 8.707, 7.758], [5.445, 3.518, 6.587], [2.072, 9.602, 15.154], [4.57, 0.779, 11.612], [2.313, 3.588, 6.22], [0.058, 5.784, 7.995], [3.705, 6.887, 9.682], [3.131, 3.11, 11.546], [0.138, 5.9, 6.381], [1.889, 1.726, 8.452], [4.667, 7.695, 12.437], [4.656, 7.613, 8.562], [2.188, 6.952, 9.077], [2.17, 8.426, 14.059], [7.846, 3.571, 9.655], [2.177, 0.62, 5.776], [10.296, 10.442, 9.058], [6.908, 3.993, 12.192], [1.958, 0.748, 12.002], [8.908, 2.312, 11.597], [8.821, 9.131, 5.699], [3.919, 3.954, 6.129], [5.776, 3.847, 8.176], [0.394, 7.495, 6.031], [2.238, 0.575, 7.385], [6.264, 9.827, 5.516], [5.798, 10.22, 11.461], [7.304, 8.705, 6.144], [3.162, 1.519, 11.234], [0.863, 6.046, 9.392], [10.379, 6.279, 13.202], [8.858, 0.164, 9.813], [6.464, 5.777, 10.076], [3.871, 7.784, 11.029], [2.715, 4.595, 11.059], [7.601, 5.665, 6.227], [6.919, 4.729, 8.98], [8.698, 0.738, 11.353], [5.674, 6.365, 17.737], [7.612, 5.646, 7.849], [3.851, 5.325, 10.147], [9.173, 5.46, 5.78], [9.857, 0.014, 12.249], [2.057, 3.175, 7.768], [10.387, 9.056, 6.187], [0.766, 9.74, 10.191], [5.102, 0.3, 6.173], [6.04, 4.897, 13.204], [5.566, 8.991, 8.522], [1.357, 4.663, 10.141], [0.86, 10.059, 11.795], [8.182, 3.714, 11.231], [7.103, 7.134, 5.69], [5.323, 6.25, 12.677], [1.957, 2.213, 5.354], [9.584, 6.431, 11.802], [1.336, 4.87, 5.87], [5.872, 9.636, 9.955], [8.45, 7.519, 12.061], [2.497, 5.526, 12.381], [10.447, 6.863, 10.458], [2.927, 1.454, 9.642], [7.196, 0.413, 11.84], [4.752, 3.103, 18.455], [2.971, 4.101, 18.389], [8.288, 6.658, 19.995], [1.318, 7.209, 22.151], [6.832, 4.084, 18.567], [4.819, 4.524, 19.961], [8.318, 5.843, 23.627], [10.068, 4.544, 23.256], [4.82, 1.96, 22.154], [4.82, 5.84, 23.624], [8.683, 2.967, 18.363], [10.014, 1.632, 17.953], [6.968, 5.214, 16.448], [8.61, 8.463, 17.646], [6.566, 9.793, 23.253], [6.571, 4.547, 23.254], [10.138, 7.074, 18.266], [6.757, 0.065, 19.59], [6.566, 8.32, 21.862], [1.248, 6.602, 20.01], [1.317, 1.958, 22.156], [1.385, 9.53, 19.903], [1.317, 8.649, 23.677], [8.316, 0.591, 23.631], [4.746, 8.293, 18.186], [10.247, 0.381, 19.453], [10.066, 9.794, 23.254], [3.069, 3.07, 21.87], [10.068, 3.07, 21.868], [8.315, 8.65, 23.674], [4.821, 3.4, 23.681], [8.275, 3.688, 16.516], [10.437, 9.503, 17.705], [4.786, 7.079, 20.002], [8.093, 6.792, 16.704], [4.814, 0.591, 23.626], [10.068, 8.32, 21.864], [3.068, 8.321, 21.864], [5.079, 9.778, 16.39], [8.317, 7.208, 22.149], [3.163, 5.679, 19.557], [7.948, 9.644, 15.998], [4.817, 7.209, 22.15], [3.069, 4.544, 23.256], [1.402, 1.595, 20.032], [1.319, 5.839, 23.625], [6.697, 8.816, 18.318], [6.403, 5.765, 19.572], [8.58, 9.652, 19.53], [3.475, 1.52, 17.801], [1.331, 8.237, 18.433], [3.005, 7.04, 18.08], [8.319, 3.401, 23.681], [8.256, 1.706, 19.996], [10.065, 5.791, 21.669], [6.725, 1.144, 17.812], [8.318, 1.958, 22.156], [4.81, 1.756, 19.994], [1.317, 3.398, 23.684], [3.06, 0.542, 21.67], [9.826, 4.369, 19.156], [3.068, 5.793, 21.67], [10.064, 0.542, 21.671], [3.061, 0.451, 19.559], [4.818, 8.648, 23.677], [6.565, 0.542, 21.67], [3.298, 0.221, 16.2], [4.807, 9.732, 19.633], [1.315, 0.59, 23.628], [6.57, 5.792, 21.666], [6.571, 3.071, 21.867], [3.066, 9.796, 23.254], [1.393, 5.638, 13.734], [2.935, 9.52, 17.884], [3.708, 8.185, 13.634], [6.396, 1.441, 14.989], [9.964, 5.99, 19.698], [6.626, 0.245, 16.256], [4.914, 3.818, 13.718], [2.058, 4.022, 16.5], [5.75, 8.92, 12.432], [9.949, 3.845, 15.349], [3.649, 1.711, 14.981], [6.868, 5.348, 14.512], [5.292, 3.619, 16.476], [5.088, 2.667, 14.992], [8.13, 8.537, 13.955], [7.679, 7.584, 9.955], [1.328, 4.107, 14.521], [1.776, 7.013, 14.777]]}, "structure_after_r2SCAN": {"cell_angstrom": [10.5, 10.5, 29.0], "elements": "O O O O O O O O O O Si O O Si O Si O Si Si Si O O Si O Si Si O O O O O O O O O Si Si Si Si O O O O Si Si Si Si O O O O O O Si O Si Si Si O Si Si O O O Si O O O O O O O Hf O O Hf O O O Hf Hf O Hf O Hf Hf Hf Hf O Hf O O Hf O O O Hf Hf Hf O O O O O O O O O O O O Hf Hf O Hf Hf O O O Hf O O Hf O O O O O Hf O O O O O O Hf O O Hf O O O O Hf Ge O O O Ge Ge O Ag O Ag O O O Ge Ag Ag O O", "tags": "000000101001100110010111001110000001011111110011010100101011101010111111111211222211112211212122112222211112221211221211111121212122122122112222111111111111111111", "positions_angstrom": [[5.554, 1.892, 6.292], [6.562, 4.452, 5.784], [10.26, 9.547, 7.73], [0.335, 1.472, 8.848], [4.855, 10.169, 7.657], [3.696, 0.195, 5.316], [9.175, 4.9, 11.489], [0.95, 10.071, 5.403], [1.316, 8.804, 12.724], [6.982, 8.707, 7.758], [5.445, 3.518, 6.587], [2.082, 9.558, 15.16], [4.597, 0.795, 11.604], [2.313, 3.588, 6.22], [0.058, 5.784, 7.995], [3.707, 6.881, 9.675], [3.129, 3.107, 11.541], [0.138, 5.9, 6.381], [1.889, 1.726, 8.452], [4.69, 7.686, 12.434], [4.656, 7.613, 8.562], [2.182, 6.959, 9.093], [2.186, 8.401, 14.042], [7.858, 3.561, 9.634], [2.177, 0.62, 5.776], [10.296, 10.442, 9.058], [6.889, 3.932, 12.187], [1.99, 0.732, 12.001], [8.916, 2.314, 11.588], [8.821, 9.131, 5.699], [3.919, 3.954, 6.129], [5.776, 3.847, 8.176], [0.394, 7.495, 6.031], [2.238, 0.575, 7.385], [6.264, 9.827, 5.516], [5.816, 10.221, 11.454], [7.304, 8.705, 6.144], [3.18, 1.519, 11.223], [0.86, 6.045, 9.392], [10.378, 6.248, 13.198], [8.865, 0.163, 9.818], [6.476, 5.738, 10.106], [3.882, 7.76, 11.037], [2.72, 4.587, 11.032], [7.601, 5.665, 6.227], [6.919, 4.729, 8.98], [8.716, 0.738, 11.352], [5.699, 6.297, 17.735], [7.612, 5.646, 7.849], [3.851, 5.314, 10.119], [9.173, 5.46, 5.78], [9.887, 0.028, 12.249], [2.057, 3.175, 7.768], [10.387, 9.056, 6.187], [0.775, 9.736, 10.185], [5.102, 0.3, 6.173], [6.051, 4.872, 13.185], [5.566, 8.991, 8.522], [1.354, 4.655, 10.131], [0.881, 10.056, 11.782], [8.171, 3.706, 11.21], [7.103, 7.134, 5.69], [5.356, 6.248, 12.702], [1.957, 2.213, 5.354], [9.567, 6.432, 11.803], [1.336, 4.87, 5.87], [5.877, 9.63, 9.956], [8.469, 7.548, 12.08], [2.52, 5.53, 12.353], [10.439, 6.844, 10.465], [2.931, 1.451, 9.637], [7.218, 0.402, 11.846], [4.8, 3.023, 18.445], [3.027, 4.047, 18.345], [8.317, 6.575, 20.004], [1.346, 7.104, 22.15], [6.873, 4.016, 18.574], [4.847, 4.443, 19.946], [8.346, 5.738, 23.626], [10.096, 4.438, 23.255], [4.849, 1.854, 22.153], [4.849, 5.735, 23.622], [8.71, 2.9, 18.346], [10.036, 1.561, 17.95], [7.008, 5.158, 16.431], [8.624, 8.419, 17.617], [6.594, 9.687, 23.252], [6.599, 4.442, 23.253], [10.154, 7.02, 18.275], [6.767, 0.001, 19.577], [6.595, 8.215, 21.86], [1.274, 6.525, 20.009], [1.345, 1.853, 22.154], [1.412, 9.446, 19.901], [1.345, 8.544, 23.675], [8.344, 0.485, 23.63], [4.774, 8.228, 18.167], [10.265, 0.3, 19.438], [10.094, 9.689, 23.253], [3.097, 2.964, 21.869], [10.096, 2.965, 21.867], [8.343, 8.544, 23.672], [4.85, 3.295, 23.68], [8.327, 3.638, 16.514], [10.465, 9.444, 17.706], [4.813, 6.996, 20.0], [8.12, 6.734, 16.718], [4.843, 0.485, 23.625], [10.096, 8.214, 21.863], [3.096, 8.216, 21.863], [5.103, 9.763, 16.377], [8.346, 7.103, 22.148], [3.194, 5.598, 19.541], [7.974, 9.637, 16.005], [4.845, 7.103, 22.148], [3.097, 4.438, 23.255], [1.433, 1.512, 20.032], [1.347, 5.734, 23.623], [6.716, 8.763, 18.302], [6.427, 5.691, 19.558], [8.595, 9.585, 19.516], [3.512, 1.458, 17.816], [1.354, 8.174, 18.418], [3.036, 6.977, 18.084], [8.347, 3.296, 23.68], [8.281, 1.631, 19.994], [10.094, 5.686, 21.668], [6.724, 1.11, 17.811], [8.346, 1.852, 22.155], [4.853, 1.668, 19.998], [1.346, 3.292, 23.683], [3.089, 0.437, 21.668], [9.844, 4.295, 19.16], [3.096, 5.688, 21.669], [10.092, 0.436, 21.67], [3.092, 0.374, 19.549], [4.846, 8.543, 23.676], [6.593, 0.437, 21.669], [3.308, 0.176, 16.195], [4.828, 9.645, 19.632], [1.343, 0.484, 23.627], [6.598, 5.687, 21.665], [6.599, 2.966, 21.866], [3.095, 9.69, 23.253], [1.405, 5.624, 13.688], [2.962, 9.462, 17.878], [3.729, 8.156, 13.644], [6.446, 1.431, 14.972], [9.991, 5.921, 19.688], [6.641, 0.231, 16.236], [4.902, 3.819, 13.728], [2.14, 4.024, 16.45], [5.748, 8.93, 12.434], [10.008, 3.8, 15.346], [3.703, 1.665, 15.002], [6.899, 5.273, 14.508], [5.336, 3.56, 16.476], [5.124, 2.644, 14.966], [8.201, 8.588, 13.938], [7.686, 7.579, 9.933], [1.38, 4.099, 14.495], [1.785, 6.987, 14.752]]}, "run_times": ["melt and quench of 2 cells with the learned potential PET-MAD, 64 runs (162 atoms): 2,078 to 6,622 s each on 4 vCPUs (AMD EPYC, Intel Xeon).", "r²SCAN relaxation, 127 runs (162 atoms): 109 to 910 s each on 16 vCPUs (AMD EPYC, Intel Xeon).", "HSE06 single point, 3 runs (162 atoms): 580 to 706 s each on 16 vCPUs (AMD EPYC)."]}